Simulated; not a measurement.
{"formula": "ZrNb2Al", "space_group": "Cmcm", "property": "orbital make-up of the electronic states", "method": {"name": "r²SCAN, with Löwdin's projections of the states", "program": "our DFT code", "known_error": "In our tests on 61 crystals, our DFT code and VASP agreed within 0.05 eV on a centre and 1 point on a share nine times in ten, but another choice of orbitals often changes a share by 10 to 60% of itself, and typically moves a centre by 0.1 eV, or by 0.3 for an early metal's d and 0.7 for a metal's p."}, "notes": ["Our DFT code projects the states on free atoms' orbitals, made orthogonal by Löwdin's method, and our own script averages over energy, so counts and shares are approximate.", "A shell's centre is the mean energy of the middle 80% of its filled states, over all its element's atoms, and its marks are the means around their 10% and 90% points. Its count includes its share of the bonds, so a formally empty shell has one too.", "Energies are from the Fermi level, and states are counted down to −17 eV. A shell may have gaps between its marks, so its centre is a mean and needn't be a level. Weight in a distant band can pull a mark far out, and the centre too.", "Densities of states are of both spins, and are converged to about 5%, except beside narrow peaks and in dips. Those at the Fermi level are averaged over about 0.1 eV, so beside a steep edge they take in its tail.", "The rest of the states lies in shells that aren't named, such as most elements' outer s, or in no orbital, as between the atoms. Most metals' empty p shells aren't projected on, so their neighbours' counts and shares take in part of that weight."], "values": {"filled_shells": {"Zr 4d": {"electrons_per_atom": 3.0, "centre_eV": -1.37, "lower_mark_eV": -3.9, "upper_mark_eV": -0.3}, "Nb 4d": {"electrons_per_atom": 4.3, "centre_eV": -1.73, "lower_mark_eV": -3.4, "upper_mark_eV": -0.4}, "Al 3p": {"electrons_per_atom": 2.3, "centre_eV": -2.04, "lower_mark_eV": -4.2, "upper_mark_eV": -0.6}}, "states_at_the_fermi_level_per_eV_per_atom": 1.02, "mean_states_per_eV_per_atom_in_ranges_from_the_fermi_level": {"−1.5 to 0 eV": 1.23, "−0.3 to 0 eV": 1.0, "0 to 0.3 eV": 0.86, "0 to 1.5 eV": 0.61}, "shares_at_the_fermi_level_percent": {"Nb 4d": 50, "Zr 4d": 29, "Al 3p": 9, "the rest": 12}, "states_at_the_fermi_level_per_eV_per_atom_of_its_element": {"Zr 4d": 1.18, "Nb 4d": 1.03, "Al 3p": 0.38}}, "structure": {"cell": {"a": 4.286, "b": 20.581, "c": 3.453}, "sites": [["Zr", "4c", 0, 0.1973, 0.25], ["Nb", "4c", 0, 0.5569, 0.25], ["Nb", "4c", 0, 0.9375, 0.25], ["Al", "4c", 0, 0.339, 0.25]], "relaxed_in": "r²SCAN", "starting_structure": "a calculated one from the Alexandria database"}, "ground_state": {"method": "r²SCAN", "program": "our DFT code", "energy_above_hull_meV_per_atom": 65, "magnetic_order": "none"}, "notes_on_the_results": {"notes": ["Within 1.5 eV of the Fermi level the density of states, per eV and atom and averaged over about 0.1 eV, is highest (1.90) at −1.25 eV. It stays above half of that from −1.78 to −0.33 eV, which reaches beyond those 1.5 eV. Within 1.5 eV of the Fermi level it is lowest (0.42) at +1.05 eV."]}, "run_times": {"this_property": ["Our DFT code, r²SCAN single point with density of states (8 atoms, 810 k-points, 4,864-point k-mesh for the density of states): 38 s on 16 vCPUs (AMD EPYC)."]}}